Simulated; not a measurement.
{"film": "amorphous In–Ga–Zn oxide (In:Ga:Zn = 1:1:4)", "defect": "one added H", "method": "Plane-wave PAW DFT in VASP 6.6.1, with the potentials In_d, Ga_d_GW, Zn, O and H, at 450 eV, in a periodic amorphous cell of about 72 metal atoms, made self-consistent at the one k-point (¼, ¼, ¼). Each run begins with a rough one in PBEsol, which in a charged cell gives a BRMIX warning, as it starts from neutral atoms. Every run is a single point at a structure that r²SCAN relaxed in our DFT code, in a cell that a learned potential had quenched. A defect's structure is a minimum from a search about one site. It needn't be the lowest there, nor its charge the stable one. The cell has one defect for about 100 O, and a uniform background cancels any charge. Its O are matched to the perfect film's by the least movement, which also names any vacant site, and a distance from the defect is from the nearest of that site and its H. r²SCAN and LAK are meta-GGAs, and HSE06 is a screened hybrid. A quadrupole coupling, as NMR sees it, is C_Q = eQV_zz/h, where V_zz is the largest principal value in size of the electric field gradient at the nucleus, with the atoms at rest and no spin. η is that tensor's asymmetry, from 0 to 1, and near 1 the sign of C_Q means little. Q is 2.85783 for ²H, −25.58 for ¹⁷O, 772 for ¹¹⁵In, 107 for ⁷¹Ga and 122 for ⁶⁷Zn, in mb (Pyykkö, Mol. Phys. 116, 1328, 2018), the last good to 8%. The cores are frozen, so their polarisation is left out. The atoms described are any H, any hydroxyl's O, the nearest metal to any H on metal and, where electrons are trapped, the nearby metal or pair of metals whose spheres gain most s electrons in r²SCAN. Beside an H, those must also match the metals that hold the electrons in our DFT code. If that leaves no O or no metal, the most changed one is added, which is that within 4 Å whose 1s level the defect moves most, up or down. In, Ga and Zn count as bonded to O within 2.65, 2.35 and 2.5 Å, and to H within 2.45, 2.2 and 2.25, and H to O within 1.3.", "film's_making": "The film is modelled by 6 cubic, periodic and stoichiometric cells of 156 atoms, with no surface and no hydrogen of their own. A learned potential cooled each from a melt, at 10 K/ps from 1,900 to 700 K, at no pressure. 2 more of this film's cells were dropped for beginning to crystallise. r²SCAN relaxed the cells to zero pressure, though a cube keeps a shear stress of about 1 GPa, and aged them: it put a vacancy (neutral, and +2) or a proton at each O, or a hydride beside each metal atom, relaxed, undid that and relaxed again, and kept any form that was over 0.04 eV lower with no O–O or metal–metal bond. A wider search can still find lower ones. A sputtered or ALD film isn't made so, and its structure may differ.", "known_errors": "Against PySCF's r²SCAN with all electrons in 11 small molecules, the gradients at In, Ga and Zn were on average 10 to 12% too small with the usual potentials, and 2 to 4% with semicore ones, which free the next s and p shells. With either they were about 4% too small at O, and 3% too large at H. In four cells of amorphous InGaZnO₄, semicore potentials raised In's by 10%, Ga's by 9% and Zn's by 4%. No value here is corrected for that. In five defects' cells with the usual potentials, a cutoff of 600 eV or four k-points moved an element's in r²SCAN by under 1% on average. No larger cell was tried, and no second code has repeated a film.", "lab_check": "Against seven measured couplings of Zn, Ga and O in crystalline oxides and hydroxides, r²SCAN's median miss was 20%, which misses our bar of 15%, LAK's 20% and HSE06's 18%. r²SCAN's were 20 to 26% too small at three Ga, 43% at the one Zn, and up to 17% too large at three O. With semicore potentials, which we tried afterwards, its median miss was 18%. We found none at In or H, or in a film.", "series": "Quadrupole couplings: added H atoms in amorphous In–Ga–Zn oxide (In:Ga:Zn = 1:1:4)", "cell": {"name": "cell 2, site 110", "atoms_with_no_defect": "In12 Ga12 Zn48 O84", "side_Å": 12.43, "film's_density_g/cm³": 5.7}, "charge": "+1", "hydrogen_is": "a hydroxyl", "atoms_within_4_Å_of_the_defect_or_described_below,_by_their_numbers_in_this_cell,_xyz_in_Å": "H 156: 0.00 0.00 0.00; O 116: -0.29 0.22 0.91; O 149: 0.37 -0.27 -1.85; Zn 27: -1.07 1.07 -1.76; Zn 58: 1.24 -0.53 1.94; Zn 60: -2.28 -0.23 0.81; Zn 35: 2.13 0.26 -1.44; O 148: 2.48 -0.72 0.21; O 101: -2.47 -0.22 -1.14; Zn 66: -0.73 2.27 1.35; O 110: -0.94 2.68 -0.67; Zn 25: 1.98 -2.71 0.29; Zn 34: 1.01 3.25 -0.66; O 118: -2.66 1.60 1.55; O 107: 1.47 -2.42 2.10; O 85: 1.69 0.94 3.05; O 90: 2.38 2.18 -1.63; Zn 38: -0.10 -0.70 -3.63; O 95: -2.66 -1.74 1.97; O 76: 1.30 3.30 1.26; Ga 21: -2.71 -1.82 -1.97", "about_this_form": ["The film doesn't go back once this defect is undone, so its changes include a lasting rearrangement."], "nuclei": [{"nucleus": "²H of atom 156", "is": "a hydroxyl's H", "neighbours_(and_how_many_O_each_metal_has)": "nearest O at 0.984 and 1.90 Å; its O has Zn at 1.99 Å (4 O), Zn at 2.04 Å (5 O), Zn at 2.14 Å (5 O)", "C_Q_MHz": {"r²SCAN": 0.237, "LAK": 0.236, "HSE06": 0.238}, "η": {"r²SCAN": 0.06, "LAK": 0.06, "HSE06": 0.06}}, {"nucleus": "¹⁷O of atom 116", "is": "a hydroxyl's O", "neighbours_(and_how_many_O_each_metal_has)": "Zn at 1.99 Å (4 O), Zn at 2.04 Å (5 O), Zn at 2.14 Å (5 O); H at 0.984 Å", "from_the_defect_Å": 0.98, "in_the_perfect_film": "Zn at 1.90 Å (4 O), Zn at 1.95 Å (4 O), Zn at 2.03 Å (4 O), Zn at 2.07 Å (4 O)", "moved_from_there_Å": 0.17, "in_the_perfect_film_in_r²SCAN": {"C_Q_MHz": -1.69, "η": 0.79}, "C_Q_MHz": {"r²SCAN": -5.44, "LAK": -5.73, "HSE06": -5.49}, "η": {"r²SCAN": 0.32, "LAK": 0.23, "HSE06": 0.35}}, {"nucleus": "⁶⁷Zn of atom 58", "is": "the most changed metal within 4 Å", "neighbours": "O at 1.90, 1.92, 1.99 and 2.13 Å; nearest metal Zn at 2.83 Å", "from_the_defect_Å": 2.36, "in_the_perfect_film": "O at 1.90, 1.93, 2.06 and 2.10 Å; nearest metal Zn at 2.68 Å", "moved_from_there_Å": 0.28, "in_the_perfect_film_in_r²SCAN": {"C_Q_MHz": 29.7, "η": 0.3}, "C_Q_MHz": {"r²SCAN": 27.0, "LAK": 27.4, "HSE06": 27.6}, "η": {"r²SCAN": 0.92, "LAK": 0.92, "HSE06": 0.97}}], "other_atoms_within_4_Å": {"columns": "the atom (and its neighbours), its distance from the defect in Å, C_Q in MHz in the perfect film in r²SCAN, the same here in r²SCAN, LAK and HSE06, and η here in r²SCAN", "rows": ["O 149 (Zn3) 1.90 4.63 3.11 2.82 3.29 0.44", "Zn 27 (4 O) 2.32 21.1 -13.8 -14.0 -14.5 0.34", "Zn 60 (5 O, was 4 O) 2.43 -22.0 -12.4 -12.8 -13.0 0.85", "Zn 35 (4 O) 2.59 22.5 27.3 27.7 27.9 0.13", "O 148 (GaZn3) 2.59 -2.76 2.38 2.27 2.47 0.50", "O 101 (GaZn2) 2.73 -4.30 4.33 4.11 4.44 0.75", "Zn 66 (5 O, was 4 O) 2.74 -20.2 22.5 23.2 22.7 0.70", "O 110 (Zn4) 2.92 2.67 3.15 3.03 3.20 0.46", "Zn 25 (4 O) 3.37 32.1 42.5 43.3 42.9 0.26", "Zn 34 (4 O) 3.47 10.0 -10.1 -10.3 -10.6 0.70", "O 118 (GaZn3) 3.47 -1.75 2.02 1.90 2.07 0.90", "O 107 (GaZn3, was InGaZn2) 3.53 2.08 3.28 2.94 3.43 0.81", "O 85 (Zn4) 3.61 -2.13 2.15 2.03 2.22 0.71", "O 90 (Zn4) 3.61 -0.56 -1.15 -1.07 -1.22 0.89", "Zn 38 (4 O) 3.69 34.2 -31.9 -32.3 -33.6 0.58", "O 95 (Zn4) 3.74 -1.00 -2.18 -2.06 -2.19 0.21", "O 76 (Zn4, was Zn3) 3.77 4.28 3.38 3.21 3.47 0.62", "Ga 21 (4 O) 3.81 -23.5 -24.5 -24.7 -25.9 0.68"]}, "run_times": ["r²SCAN ground state, with core levels and field gradients, in VASP, 2 runs (156 to 157 atoms): 536 to 633 s each on 16 vCPUs (AMD EPYC).", "LAK ground state, with core levels and field gradients, in VASP (157 atoms): 393 s on 16 vCPUs (Intel Xeon).", "HSE06 ground state, with core levels and field gradients, in VASP (157 atoms): 2,219 s on 16 vCPUs (AMD EPYC)."]}